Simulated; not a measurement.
{"formula": "Cu2GeS3", "space_group": "Cc", "property": "point defect", "of": {"defect": "interstitial H"}, "method": {"name": "HSE06 supercell at one k-point, with the atoms held where r²SCAN left them after a search in PBEsol, and corrected for its size", "program": "VASP 6.6.1, with our DFT code for the band gap and the permittivities, and pydefect 0.10.1 for the correction", "known_error": "Hydrogen's levels were 0.09 eV from measured ones on average in eight semiconductors."}, "notes": ["Only its likeliest places were calculated, so a lower one may have been missed. Only the nearest neighbours are listed, so longer bonds may be left out.", "The remaining notes are on the crystal's structure and ground state.", "r²SCAN puts Cu's and Ag's filled d levels too high, so such a compound's gap is typically 0.6 to 1.1 eV too narrow, and can close."], "caution": "Some of these results are doubtful; see the notes after them.", "values": {"host_band_gap_eV": 1.19, "stable_charges": [1, -1], "transition_levels": [{"charges": "+1/-1", "above_valence_band_eV": 0.79, "below_conduction_band_eV": 0.41}]}, "structure": {"cell": {"a": 6.423, "b": 11.211, "c": 6.443, "beta": 109.05}, "sites": [["Cu", "4a", 0, 0.0848, 0], ["Cu", "4a", 0.0043, 0.2521, 0.4993], ["Ge", "4a", 0.02, 0.4126, 0.0186], ["S", "4a", 0.3796, 0.0824, 0.1328], ["S", "4a", 0.3807, 0.2471, 0.6259], ["S", "4a", 0.384, 0.4155, 0.1243]], "relaxed_in": "r²SCAN", "starting_structure": "a calculated one from the Materials Project"}, "ground_state": {"method": "r²SCAN", "program": "our DFT code", "energy_above_hull_meV_per_atom": 9, "magnetic_order": "none"}, "notes_on_the_results": {"notes": ["Charges from +1 to −1 were calculated, in a supercell of 48 atoms whose images lie 9.8 Å apart. There, at one mean-value k-point, away from Γ, VASP relaxed twelve defect structures with PBEsol, and then, with r²SCAN, the best at each charge that the defect held. A relaxation stops, often at its first step in the second functional, once it is predicted to gain under 4 meV more in the first or 8 meV in the second, and that gain is counted. One that runs out of steps may have up to 50 meV left. The size correction (after Kumagai and Oba) uses a static permittivity of 10.9 to 13.5 by axis, from our DFT code's perturbation theory with r²SCAN. That functional gives this crystal a direct gap of only 0.43 eV, so the permittivity is a rough one, from a coarse k-mesh that avoids the points of high symmetry.", "VASP then ran HSE06 on three of the defect's structures and on the perfect cell, with the atoms held. Those are the states that were stable in r²SCAN or might become so, and the hybrid hasn't tested any other charge. The valence-band top is the perfect cell's highest level, moved by r²SCAN's step from its k-point to the true top, and the gap of 1.2 eV is HSE06's by our DFT code.", "As the Fermi level rises through the gap, the defect's charge goes from +1 to −1. (+1/−1) lies 0.79 eV above the valence-band top and 0.41 eV below the conduction-band bottom. It takes more than one electron at once (negative U), and there the charge 0 lies 0.34 eV higher.", "Counting from the valence-band top, the study from r²SCAN's energies, in the same gap, has (+1/−1) at 0.79 eV.", "At a charge of +1, it has 1 S at 1.36 Å, and one Cu atom has moved 0.7 Å away from it. At a charge of −1, it has 1 Ge at 1.58 Å."]}, "run_times": {"this_property": ["Our DFT code, r²SCAN single point (12 atoms, 36 k-points): 11 s on 4 vCPUs (AMD EPYC).", "Our DFT code, HSE06 single point with band energies (12 atoms, 80 k-points, bands at 3 k-points): 2.4 min on 16 vCPUs (AMD EPYC).", "Our DFT code, r²SCAN single point with band energies (12 atoms, 100 k-points, bands at 4 k-points): 19 s on 4 vCPUs (AMD EPYC).", "Our DFT code, r²SCAN DFPT permittivity and Born charges with their ground state (12 atoms, 36 k-points): 2.9 min on 16 vCPUs (AMD EPYC).", "Our DFT code, r²SCAN DFPT Γ-point phonons with their ground state (12 atoms, 36 k-points): 16 min on 16 vCPUs (AMD EPYC).", "pydefect, finite-size charge corrections, 18 runs: 2 to 4 s each on 4 vCPUs, summing to 55 s.", "Its runs, timed or not, include those on the perfect crystal, and the semilocal search for the defect's structures."]}}